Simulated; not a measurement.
{"formula": "Ni0.333Cu0.667Nb2O6", "space_group": "Pbcn", "property": "random alloy", "of": {"alloy": "Ni1-xCuxNb2O6", "x": 0.667}, "method": {"name": "r²SCAN+U (U = 2.4 eV on Ni) on a special quasirandom cell of 108 atoms, at 0 K and without the entropy of mixing; the gap is HSE06's without spin–orbit coupling, from that cell's highest filled level to its lowest empty one", "program": "The DFT code, and icet 4.0 for the arrangement", "known_error": "In our tests on 44 magnetic insulators of 3d metals, HSE06 missed the measured gap, mostly an edge of absorption, by 0.7 eV on average, and was usually too wide."}, "notes": ["The gap is that of one small arrangement, whose outermost levels may lie on a few atoms, so it can differ in a larger cell.", "In our tests two codes' mixing energies differed by up to 1.3 meV per atom, which here would be 0.05 eV in the interaction parameter.", "r²SCAN+U can choose the wrong magnetic order for an end member, or give one to a crystal that really has none.", "The cell holds only 4 Ni atoms, so it is a rough stand-in for a random alloy.", "The distances are means over each shared site's 6 nearest atoms.", "The formation energy is relative to fcc Cu, Ni's fitted energy, bcc Nb and O₂'s fitted energy.", "r²SCAN binds monovalent Cu in oxides too weakly against divalent Cu and the metal, by about 0.1 eV for each Cu atom in our test against measurement. So it makes Cu₂O unstable against CuO and Cu, though the real one is stable."], "values": {"band_gap_eV": 3.41, "mixing_energy_meV_per_atom": 0.8, "interaction_parameter_eV_per_shared_site": 0.031, "formation_energy_eV_per_atom": -2.556, "net_spin_moment_μB_per_atom": 0.15, "mean_sizes_of_spin_moments_in_atomic_spheres_μB": {"Cu": 0.7, "Ni": 1.7}, "density_g_per_cm3": 5.61, "volume_Å3_per_atom": 11.3, "volume_above_vegards_law_percent": 0.1, "mean_nearest_neighbour_distances_Å": {"Ni–O": 2.07, "Cu–O": 2.08}}, "structure": {"cell": {"a": 14.147, "b": 5.747, "c": 5.005}, "sites": [[{"Ni": 0.333, "Cu": 0.667}, "4c", 0, 0.1549, 0.25], ["Nb", "8d", 0.1596, 0.319, 0.7585], ["O", "8d", 0.078, 0.1231, 0.9274], ["O", "8d", 0.0962, 0.3929, 0.4344], ["O", "8d", 0.245, 0.3784, 0.0901]], "relaxed_in": "r²SCAN+U", "starting_structure": "one between the relaxed NiNb2O6 and CuNb2O6, both begun in the structure of NiNb2O6, which is a measured one from the Crystallography Open Database"}, "ground_state": {"method": "r²SCAN+U", "program": "dft", "energy_above_hull_meV_per_atom": 5}, "notes_on_the_results": {"notes": ["By a learned potential, CuNb2O6 would distort in this structure and gain 9 meV per atom. Its energy and volume leave that out, while the alloy's cell was free to distort, so the mixing energy may be too low, and the departure from Vegard's law may be the distortion's.", "Among measured and predicted phases the hull is of Nb2O5 (C2/c), NiNb2O6 (Pbcn) and CuO (C2/c), and lies 4 meV per atom below the end members in this structure, from which the mixing energy is taken.", "The cell's spins were started in the ferromagnetic order that was found for NiNb2O6, but any on Cu as they lie in CuNb2O6. No other start was tried, so a lower state may exist, and a real alloy's spins may be disordered. The mixing energy is taken from each end member's own lowest state, which for CuNb2O6 is ferromagnetic.", "The structure is the supercell's average, in NiNb2O6's symmetry, and the atoms lie up to 0.18 Å from its sites. A learned potential took the relaxation's first steps, and DFT finished it."]}, "run_times": {"this_property": ["The learned potential PET-OMat, first guess at the structure, which DFT may not use (36 atoms): 10 s on 4 vCPUs (AMD EPYC).", "r²SCAN+U single point, 5 runs (36 atoms, 24 k-points): from 15 s (light settings) to 40 s (spin-polarised, light settings) on 4 vCPUs (AMD EPYC), summing to 2.5 min.", "r²SCAN+U single point, 14 runs (spin-polarised): from 11 s (36 atoms, 24 k-points, light settings) to 77 s (36 atoms, 100 k-points) on 16 vCPUs, summing to 7.5 min.", "r²SCAN+U relaxation (36 atoms, 24 k-points, spin-polarised, 6 steps): 28 s on 16 vCPUs (Intel Xeon).", "r²SCAN+U single point with band energies (36 atoms, 100 k-points, bands at 49 k-points, spin-polarised): 2.1 min on 16 vCPUs (AMD EPYC).", "r²SCAN+U single point with band energies (36 atoms, 100 k-points, bands at 18 k-points, spin-polarised): 4 s on one H100 GPU.", "The learned potential PET-MAD, first guess at the structure, which DFT may not use (36 atoms): 11 s on 4 vCPUs (Intel Xeon).", "r²SCAN single point, 2 runs (36 atoms): 47 s (50 k-points, light settings) and 68 s (24 k-points, spin-polarised) on 4 vCPUs (Intel Xeon).", "r²SCAN single point, 19 runs (spin-polarised): from 8 s (36 atoms, 48 k-points, light settings) to 92 s (72 atoms, 30 k-points, light settings) on 16 vCPUs, summing to 14 min.", "r²SCAN relaxation (36 atoms, 50 k-points, spin-polarised, 7 steps): 21 s on 16 vCPUs (AMD EPYC).", "r²SCAN single point with band energies, 2 runs (36 atoms, 100 k-points, spin-polarised): 33 s (bands at 86 k-points) and 48 s (bands at 11 k-points) on 16 vCPUs.", "The learned potential PET-OMat, relaxations of the shaken end members, with the choice of their supercell (108 atoms): 94 s on 4 vCPUs (Intel Xeon).", "icet and the learned potential PET-OMat, search for a special quasirandom structure, and its relaxation to start DFT from (108 atoms): 89 s on 4 vCPUs (AMD EPYC).", "r²SCAN+U relaxation (108 atoms, 24 k-points, spin-polarised, 7 steps): 5.5 min on 16 vCPUs (AMD EPYC).", "r²SCAN+U single point (108 atoms, 40 k-points, spin-polarised): 10 min on 16 vCPUs (Intel Xeon).", "r²SCAN+U single point with band energies, 3 runs (108 atoms, 40 k-points, spin-polarised): from 5.2 min (bands at 30 k-points) to 24 min (bands at 55 k-points) on 16 vCPUs, summing to 53 min.", "HSE06 single point with band energies (108 atoms, 4 k-points, bands at 2 k-points, spin-polarised): 7.9 min on 32 vCPUs (Intel Xeon).", "Together these used 30 vCPU-hours and 4 s of an H100.", "Its runs, timed or not, include those on its pure end members."]}}